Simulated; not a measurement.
{"step": "SiH2Br2* → SiH2Br* + Br*", "face": "hexagonal MoSi₂(10-11)", "about": "Part of a network of reactions for the thermal atomic layer deposition of MoSi2 on itself. The slab was cut from the crystal at rev-vdW-DF2's lattice (a = 4.612, c = 6.600 Å), and is 6.8 Å thick, with its lowest 45% of atoms held and Si outermost. In rev-vdW-DF2 it had the lowest surface energy, by only 0.7%, of 24 endings of 6 low-index faces that aren't polar, each in its smallest cell, at chemical potentials midway between those of the film's equilibria with its two neighbouring solids. In rev-vdW-DF2's tests of this slab with Cl, CO and an adatom, a finer k-mesh than the energies' moved an energy of adsorption by up to 0.02 eV (1.5%), a wider cell (where the site was the same) by 0.02 eV (1.3%), and more held layers by 0.03 eV (2.0%), where the percentages are of those energies' mean size. The solid MoSi2 of a cycle's reactions is the usual form, against which this one's static energy is +0.028 eV an atom in rev-vdW-DF2. The film is taken to be this form of the crystal, though it may grow in another, or be amorphous.", "method": "Plane-wave PAW DFT in our DFT code. rev-vdW-DF2 made the structures and vibrations, from starts that learned potentials proposed, and r²SCAN+rVV10, optB88-vdW and RPBE are single points on those structures. optB88-vdW is close kin to rev-vdW-DF2, so their agreement shows little, and RPBE has no dispersion, so it binds large fragments too weakly. A star marks what is adsorbed. Each fragment is alone in its cell on a clean face, where a film that grows is crowded and rough. Energies are electronic, with no zero-point energy unless they say so. The slab is Mo18Si42, with its lowest 27 atoms held, in a cell of 1.07 nm² by 25 Å, with a dipole correction. Its k-mesh is 2×2 shifted for structures and 3×3 for energies, which are extrapolated from a Gaussian smearing of 0.2 eV. Each energy had a search for lower electronic states. rev-vdW-DF2's also tested for a magnet, and the other methods have spin only where it found one. Wavenumbers are with the slab held still, so by the reduced mass the stretch of a bond to one of its atoms is too low, by up to about half where that atom is much the lighter. Reactants and products are each at their lowest found, and apart, from runs that aren't among those timed here. For a metal complex that any cycle doses, a whole silane, H2, O2, O3 and N2O, that is only among the forms in which it lands from the gas. Free molecules and solids were relaxed in rev-vdW-DF2 too, in cells and meshes of their own, and each method has one cutoff for them and the slab. Atoms count as bonded within 1.22 times the sum of their covalent radii plus 0.1 Å, and hollows of different stacking aren't told apart.", "search": "The learned potential PET-MAD began 18 scans and 40 guesses with the bonds half made, and refined the lowest, which it also tried at 24 other places. Another learned potential climbed from 32 copies of the lowest tops. DFT tried 3 of the lowest paths, and a lower one may exist. Moves between sites and conformers are taken to be faster than the step. One calculator jumped between all these structures, which is the likely cause of any warning on its trajectory's energy.", "known_errors": ["Against 15 barriers of small molecules on Ru, Rh, Ir and NiAl, derived from measurements (three are those of functionals that match molecular beams, one of them RPBE), the mean absolute error was 0.41 eV (46% of the mean size) in rev-vdW-DF2, 0.50 (55%) in r²SCAN+rVV10, 0.35 (39%) in optB88-vdW and 0.16 (18%) in RPBE. On average rev-vdW-DF2 put the 7 from the gas 0.56 eV (77%) too low, the 5 splittings on the surface 0.29 eV (31%) too low and the 3 recombinations 0.28 eV (22%) too high. In rev-vdW-DF2, 29 differences between them of over 0.2 eV (0.87 on average) were 58% off, and 86% had the right sign. So rev-vdW-DF2 missed our pass mark (0.2 eV and 25%, with differences under 50% off and 85% right in sign). RPBE met it. Trends between faces are barely tested. No measured case had a halogen, a precursor or a large ligand, or was on Mo or a silicide.", "A random 162 steps were searched again on PET-MAD alone, about three times as hard and from another seed. In rev-vdW-DF2 its top was over 0.1 eV lower (about 14% of a typical barrier) in 24, and that much higher in 11. Only 10 of the lower ones were converged saddles that lead to the products, and those were at most 0.5 eV lower.", "As a test of the program alone, VASP made r²SCAN+rVV10 single points on the same structures for 1099 steps of smaller fragments without spin. Its barriers differed from our DFT code's by a mean 0.004 eV (0.6% of their mean size), and by at most 0.03."], "outcome": "The top is a saddle that was converged on DFT's forces, with a negative curvature along its mode. DFT relaxations from its two sides gave the structures before and after it. Those could stop at 0.05 eV/Å, so either may be a shelf and no true minimum. The saddle's mode hardly changes the reacting Br–Si distance, so it's mainly another motion, such as a turn, a slide or an approach to the slab.", "top_above_the_reactants_eV": {"rev-vdW-DF2": 0.23, "r²SCAN+rVV10": 0.25, "optB88-vdW": 0.28, "RPBE": 0.28, "range": "0.05 eV, 19% of their mean size (0.05 eV without RPBE)"}, "top_above_the_free_molecule_eV": {"rev-vdW-DF2": -0.25, "r²SCAN+rVV10": -0.24, "optB88-vdW": -0.31, "RPBE": 0.5, "range": "0.81 eV, 249% of their mean size (0.07 eV without RPBE)", "signs": "differ, but only by RPBE's"}, "reaction_energy_eV": {"rev-vdW-DF2": -0.98, "r²SCAN+rVV10": -1.08, "optB88-vdW": -0.83, "RPBE": -0.49, "range": "0.59 eV, 70% of their mean size (0.25 eV without RPBE)", "signs": "agree"}, "rates": {"about": "By transition-state theory, at kT/h over the highest in free energy of the top and the two sides, with no tunnelling, diffusion or count of equivalent paths. Where two fragments meet, a constant is per site, and is to be multiplied by both coverages. The adsorbate's atoms vibrate harmonically on a rigid slab, with imaginary modes and those under 50 cm⁻¹ raised to that, which understates the entropy of what is loosely bound.", "°C": [200, 300, 400], "forward": {"rev-vdW-DF2_zero_point_change_to_the_top_eV": -0.02, "rev-vdW-DF2_prefactor_over_the_top_at_300_°C_per_s": "7.2e+11", "log10_rate_constant_per_s": {"rev-vdW-DF2": [9.6, 10.0, 10.3], "r²SCAN+rVV10": [9.4, 9.8, 10.1], "optB88-vdW": [9.2, 9.6, 10.0], "RPBE": [9.1, 9.6, 9.9], "range": [0.5, 0.4, 0.4], "range_without_RPBE": [0.4, 0.4, 0.3]}}, "backward": {"rev-vdW-DF2_zero_point_change_to_the_top_eV": 0.02, "rev-vdW-DF2_prefactor_over_the_top_at_300_°C_per_s": "2.9e+12", "log10_rate_constant_per_s": {"rev-vdW-DF2": [-0.6, 1.6, 3.2], "r²SCAN+rVV10": [-1.9, 0.6, 2.4], "optB88-vdW": [0.5, 2.6, 4.0], "RPBE": [4.1, 5.5, 6.5], "range": [6.0, 4.9, 4.1], "range_without_RPBE": [2.4, 2.0, 1.6]}}, "from_the_gas": {"about": "Of an ideal gas that is trapped at every collision, and then either leaves or takes this step, on 15 sites a nm².", "collisions_per_site_and_s_at_10_Pa": [5900.0, 5300.0, 4900.0], "log10_chance_per_collision": {"rev-vdW-DF2": [-2.1, -2.4, -2.6], "r²SCAN+rVV10": [-2.3, -2.6, -2.7], "optB88-vdW": [-1.6, -2.0, -2.2], "RPBE": [-10.1, -9.0, -8.2], "range": [8.5, 7.0, 6.0], "range_without_RPBE": [0.7, 0.6, 0.5]}}}, "in_rev-vdW-DF2": {"apart": {"SiH2Br2*": "no bond to the slab", "Br*": "Br to 1 Mo and 1 Si", "SiH2Br*": "Si to 1 Mo and 1 Si"}, "along_the_path": {"before": {"eV_against_the_top_on_the_structures_mesh": -0.14, "parting_Br1–Si2_Å": 2.24, "bonded": "no bond to the slab"}, "top": {"eV_against_the_top_on_the_structures_mesh": 0.0, "parting_Br1–Si2_Å": 2.24, "bonded": "no bond to the slab"}, "after": {"eV_against_the_top_on_the_structures_mesh": -1.2, "parting_Br1–Si2_Å": 3.57, "bonded": "Br to 1 Si; Si to 1 Mo and 1 Si; H to 1 Mo and 1 Si"}}, "at_the_top": {"bonds_to_the_slab_Å": "none, and the nearest contact is 2.33 Å", "own_bonds_Å": {"Br1–Si2": 2.24, "Si2–H3": 1.49, "Si2–H4": 1.51, "Si2–Br5": 2.22}, "bader_charge_e": -0.05, "bader_charges_e": {"Br1": -0.65, "Si2": 2.51, "H3": -0.63, "H4": -0.64, "Br5": -0.65}, "work_function_eV": {"clean": 5.07, "with_it": 5.04}, "largest_move_of_a_slab_atom_Å": 0.15, "wavenumbers_cm-1": "20i 15 19 25 56 107 135 359 439 572 665 740 798 1919 2176", "structure_Å": "Br1 0.00 0.00 2.86; Si2 -2.14 -0.40 2.34; H3 -2.29 -1.85 2.02; H4 -2.43 0.51 1.17; Br5 -3.51 0.15 3.99"}}, "notes": ["SiH2Br2* is taken as it lands from the gas, with no full bond from its Si to the slab. A form with one may be much lower, and may be the one in which it lands on another face.", "Past the top further bonds part, to give SiHBr* + Br* + H*, so the path doesn't end at the equation's products, and any backward rate follows only from detailed balance.", "In RPBE the reactant lies above the free molecule at this structure, so that method's rates here mean little."], "notes_on_the_results": {"doubts": ["Br* moves an atom of the slab by 0.8 Å, so it doesn't simply lie on the face as that was cut."]}, "run_times": ["a search for a fragment's poses with the learned potential PET-MAD (65 atoms): 330 s on 16 vCPUs (AMD EPYC).", "a search for a step's saddles with the learned potential PET-MAD (65 atoms): 1,305 s on 16 vCPUs (AMD EPYC).", "rev-vdW-DF2 search for a saddle and its ends in our DFT code, with the learned potential PET-MAD choosing the steps, 2 runs (65 atoms): 473 to 1,044 s each on 16 vCPUs (Intel Xeon).", "rev-vdW-DF2 relaxation of a slab in our DFT code (60 atoms): 35 s on 16 vCPUs (Intel Xeon).", "rev-vdW-DF2 single point on a slab in our DFT code, with a search for lower electronic states, 3 runs (60 to 65 atoms): 21 to 186 s each on 16 vCPUs (AMD EPYC, Intel Xeon).", "r²SCAN+rVV10 single point on a slab in our DFT code, with a search for lower electronic states, 2 runs (60 to 65 atoms): 94 to 135 s each on 16 vCPUs (Intel Xeon).", "optB88-vdW single point on a slab in our DFT code, with a search for lower electronic states, 2 runs (60 to 65 atoms): 26 to 38 s each on 16 vCPUs (AMD EPYC, Intel Xeon).", "RPBE single point on a slab in our DFT code, with a search for lower electronic states, 2 runs (60 to 65 atoms): 33 to 70 s each on 16 vCPUs (Intel Xeon).", "searches for saddles and their ends with a learned potential, and not DFT (65 atoms): 21 s on one shared H100.", "rev-vdW-DF2 force constants of an adsorbate by finite differences in our DFT code (65 atoms): 698 s on 16 vCPUs (Intel Xeon)."]}